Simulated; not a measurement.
{"formula": "YAu4In3", "space_group": "R-3m", "property": "plasma frequency and Fermi velocity", "method": {"name": "r²SCAN", "program": "The DFT code and BoltzTraP2 26.3.1", "known_error": "In our tests on 28 metals, its plasma frequencies missed the measured ones by 13% in the median and were mostly too high, most of all in the magnets Fe and FeSn, at 1.7 and 2.6 times the measured."}, "notes": ["BoltzTraP2 interpolated the bands from 319 irreducible k-points. The sums over the Fermi surface are at 300 K, without spin–orbit coupling. The plasma frequency is Drude's, unscreened. All electrons are taken to have one mean free path λ, which isn't calculated. Correlations that make electrons heavier are left out."], "structure": {"cell": {"a": 4.646, "c": 27.131}, "sites": [["Y", "3a", 0, 0, 0], ["Au", "6c", 0, 0, 0.1225], ["Au", "6c", 0, 0, 0.386], ["In", "3b", 0, 0, 0.5], ["In", "6c", 0, 0, 0.2516]], "relaxed_in": "r²SCAN", "starting_structure": "a calculated one from the Alexandria database"}, "values": {"plasma_frequency_eV": 5.65, "rms_fermi_velocity_1e5_m_per_s": 8.08, "resistivity_times_mean_free_path_1e-16_ohm_m2": 13.4, "lowest_plasma_frequency_eV": 5.01, "highest_plasma_frequency_eV": 5.94, "resistivity_times_mean_free_path_along_best_axis_1e-16_ohm_m2": 12.5, "resistivity_times_mean_free_path_along_worst_axis_1e-16_ohm_m2": 15.6}, "ground_state": {"method": "r²SCAN", "program": "dft", "energy_above_hull_meV_per_atom": 91, "magnetic_order": "none"}, "notes_on_the_results": {"notes": ["The plasma frequency is 5.94 eV in the ab plane and 5.01 along c, with a root mean square of 5.65. On their own k-mesh, these sums have 0.39 states per eV and atom at the Fermi level.", "The resistivity times λ is 12.5 × 10⁻¹⁶ Ω m² in the ab plane and 15.6 along c, with a harmonic mean of 13.4."]}, "run_times": {"this_property": ["r²SCAN single point with band energies (8 atoms, 338 k-points, bands at 50 k-points): 26 s on 4 vCPUs (Intel Xeon).", "r²SCAN single point with band energies, 4 runs (8 atoms, 338 k-points): from 8 s (bands at 144 k-points) to 14 s (bands at 320 k-points) on 16 vCPUs (AMD EPYC), summing to 48 s.", "BoltzTraP2, band interpolation and Boltzmann transport, 3 runs (8 atoms, 6 bands): from 10 s (50 irreducible k-points) to 16 s (319 irreducible k-points) on 4 vCPUs (AMD EPYC), summing to 40 s.", "Together these used 17 vCPU-minutes."]}}